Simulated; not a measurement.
{"material": "BiScO₃/AgSbO₃ on DyScO₃(001)", "family": "junctions of perovskite oxides", "design": {"substrate": "DyScO3", "face": "001", "first": "BiScO3", "second": "AgSbO3"}, "junction": "BiScO₃/AgSbO₃ on DyScO₃(001)", "structure": "perovskite", "substrate": "DyScO₃", "face": "(001)", "method": {"program": "dft", "version": "0.2.0 for most permittivities and relaxations of superlattices", "settings": "PAW at 520 eV. Each layer is relaxed in r²SCAN as a strained bulk crystal. Its band edges are those of a dielectric-dependent hybrid, which is PBE0 with its share of exact exchange set once to the inverse of the layer's electronic permittivity in r²SCAN. r²SCAN adds the shifts from a finer k-mesh and from spin–orbit coupling. The potentials at the atoms of an r²SCAN superlattice line up the two layers, whose middles are held while the interfaces relax, and the barriers are the mean of its two interfaces'."}, "check_against_measurements": {"summary": "The barrier for holes was compared with five measured junctions (Schafranek et al., 2011; Treske et al., 2015; Baniecki et al., 2017; Kim et al., 2019; Hoffmann et al., 2026), which are too few for a verdict. Two of the five are photoemission values that their authors think 0.3 and 0.4 eV too small, and two more junctions were left out since laboratories disagree. Its mean error was 0.58 eV in a value, more than the measured values' mean size of 0.34 eV, and 0.43 eV in a change between two junctions, which beats predicting no change (0.73 eV) only through one of the five. Two barriers calculated as 1.1 eV were measured as 0.16 and 0.30 eV, and one calculated as −0.54 eV as 0.15 eV. HSE06, which hadn't been chosen beforehand, did better on the same five, with 0.37 eV in a value and 0.16 eV in a change. The barrier for electrons did worse than predicting no change, with a mean error of 1.2 eV on six junctions, whose values were derived from valence offsets and gaps, or from tunnelling fits that their authors call underestimates (Kim et al., 2017 and 2019; Cho et al., 2021). Alloys and the gaps are unchecked.", "properties": {"barrier for holes": {"bar": "missed, with too few cases, an error in a change of 0.43 eV, against a bar of 0.35 and 0.73 for predicting no change, and an error in a value of 0.58 eV, against a bar of 0.17", "least_change_taken_as_resolved": "0.75 eV"}}, "failed": {"barrier for electrons": "an error in a change of 0.83 eV, against a bar of 0.13 and 0.27 for predicting no change"}}, "warnings": "An alloy is one small ordered cell, the interfaces are undoped, and the atoms don't vibrate. Whether a layer could be grown, or would relax its strain, separate or take another structure, is untested. Each bulk layer keeps a centre of inversion, so a ferroelectric is calculated unpolarised. The superlattice's free planes can polarise. In five junctions with a titanate, barring their moves in the plane changed the r²SCAN line-up by up to 0.05 eV. Relaxed in the DFT code's r²SCAN, eleven alloys' lattice constants lay from 0.1% below to 0.8% above the interpolated ones, so an alloy's strains can be out by that much. Two B cations in equal amounts are in rock-salt order, whose gap may be far from a random alloy's. The layers share an AO plane at one interface and a BO₂ plane at the other, and the barriers are the mean of the two. Those planes leave no charge even where the cations' valences differ, so any electron gas is left out.", "definitions": "The barrier for electrons is the second layer's conduction edge less the first's, and that for holes is the first's valence edge less the second's. Of the four methods, the last is the result, and the only one that the check against measurements speaks of. The substrate only sets the lattice in the plane. Strain is positive under tension, against a lattice that in an alloy is interpolated linearly between calculated ones.", "barriers_from_the_first_layer_into_the_second_eV": {"r²SCAN": {"electrons": -3.097, "holes": -0.103}, "HSE06": {"electrons": -3.406, "holes": 0.376}, "dielectric-dependent hybrid": {"electrons": -3.314, "holes": 0.162}, "that hybrid with spin–orbit coupling": {"electrons": -2.785, "holes": 0.035}}, "calculated_alignment": "between straddling and staggered, as one barrier is under 0.1 eV", "layers": [{"material": "BiScO₃", "is_an_ordered_model_of_an_alloy": false, "strains_along_the_cell_vectors_in_the_plane_percent": [-2.28, -2.28], "principal_strains_in_the_plane_percent": [-2.28, -2.28], "strain_along_the_growth_percent": 2.02, "mean_bonds_A": {"Sc–O": 2.102}, "mean_B_O_B_angles_degrees": {"in the plane": 142.8, "across the plane": 145.6}, "electronic_permittivity_r2scan": 6.05, "share_of_exact_exchange": 0.165, "orbitals_of_the_edges_r2scan": {"valence": {"O 2p": 0.759, "Sc 3d": 0.027, "Bi 6s": 0.194, "Bi 6p": 0.011}, "conduction": {"O 2s": 0.128, "O 2p": 0.108, "Sc 3s": 0.006, "Sc 4s": 0.011, "Sc 3d": 0.247, "Bi 6p": 0.5}}, "gap_eV": {"r²SCAN": 3.338, "HSE06": 3.999, "dielectric-dependent hybrid": 4.098, "that hybrid with spin–orbit coupling": 3.61}, "structure_before_relaxing_A": {"symbols": ["O", "O", "O", "O", "O", "O", "O", "O", "O", "O", "O", "O", "Sc", "Sc", "Sc", "Sc", "Bi", "Bi", "Bi", "Bi"], "cell": [[5.567, 0.0, 0.0], [0.0, 5.567, 0.0], [0.0, 0.0, 8.169366]], "positions": [[1.252575, 1.530925, -0.204228], [4.036075, 1.252575, 0.204228], [1.530925, 4.314425, -0.204228], [4.314425, 4.036075, 0.204228], [0.278358, 0.0, 2.042342], [2.505142, 2.7835, 2.042342], [1.252575, 1.530925, 4.288912], [4.036075, 1.252575, 3.880455], [1.530925, 4.314425, 4.288912], [4.314425, 4.036075, 3.880455], [-0.278358, 0.0, 6.127025], [3.061858, 2.7835, 6.127025], [0.0, 0.0, 0.0], [2.7835, 2.7835, 0.0], [0.0, 0.0, 4.084683], [2.7835, 2.7835, 4.084683], [2.7835, 0.0, 2.042342], [0.0, 2.7835, 2.042342], [2.7835, 0.0, 6.127025], [0.0, 2.7835, 6.127025]]}, "structure_after_relaxing_A": {"symbols": ["O", "O", "O", "O", "O", "O", "O", "O", "O", "O", "O", "O", "Sc", "Sc", "Sc", "Sc", "Bi", "Bi", "Bi", "Bi"], "cell": [[5.567, 0.0, 0.0], [0.0, 5.567, 0.0], [0.0, 0.0, 8.219377]], "positions": [[1.044136, 1.721111, 7.760505], [3.827636, 1.062389, 0.458872], [1.739364, 4.504611, 7.760505], [4.522864, 3.845889, 0.458872], [0.616609, 0.154525, 2.054844], [2.166891, 2.938025, 2.054844], [1.044136, 1.721111, 4.568561], [3.827636, 1.062389, 3.650816], [1.739364, 4.504611, 4.568561], [4.522864, 3.845889, 3.650816], [4.950391, -0.154525, 6.164533], [3.400109, 2.628975, 6.164533], [0.0, -0.0, -0.0], [2.7835, 2.7835, -0.0], [-0.0, -0.0, 4.109689], [2.7835, 2.7835, 4.109689], [2.839298, -0.204155, 2.054844], [-0.055798, 2.579345, 2.054844], [2.727702, 0.204155, 6.164533], [0.055798, 2.987655, 6.164533]]}}, {"material": "AgSbO₃", "is_an_ordered_model_of_an_alloy": false, "strains_along_the_cell_vectors_in_the_plane_percent": [0.83, 0.83], "principal_strains_in_the_plane_percent": [0.83, 0.83], "strain_along_the_growth_percent": -0.6, "mean_bonds_A": {"Sb–O": 2.006}, "mean_B_O_B_angles_degrees": {"in the plane": 156.3, "across the plane": 153.2}, "electronic_permittivity_r2scan": 6.2, "share_of_exact_exchange": 0.161, "orbitals_of_the_edges_r2scan": {"valence": {"O 2s": 0.008, "O 2p": 0.336, "Sb 5p": 0.007, "Ag 4d": 0.648}, "conduction": {"O 2s": 0.162, "O 2p": 0.379, "Sb 5s": 0.194, "Ag 5s": 0.159, "Ag 4d": 0.105}}, "gap_eV": {"r²SCAN": 0.138, "HSE06": 0.968, "dielectric-dependent hybrid": 0.945, "that hybrid with spin–orbit coupling": 0.86}, "structure_before_relaxing_A": {"symbols": ["O", "O", "O", "O", "O", "O", "O", "O", "O", "O", "O", "O", "Sb", "Sb", "Sb", "Sb", "Ag", "Ag", "Ag", "Ag"], "cell": [[5.567, 0.0, 0.0], [0.0, 5.567, 0.0], [0.0, 0.0, 7.769225]], "positions": [[1.252575, 1.530925, -0.194227], [4.036075, 1.252575, 0.194227], [1.530925, 4.314425, -0.194227], [4.314425, 4.036075, 0.194227], [0.278355, 0.0, 1.942306], [2.505145, 2.7835, 1.942306], [1.530925, 1.252575, 4.07884], [4.314425, 1.530925, 3.690385], [1.252575, 4.036075, 4.07884], [4.036075, 4.314425, 3.690385], [-0.278355, 0.0, 5.826919], [3.061855, 2.7835, 5.826919], [0.0, 0.0, 0.0], [2.7835, 2.7835, 0.0], [0.0, 0.0, 3.884613], [2.7835, 2.7835, 3.884613], [2.7835, 0.0, 1.942306], [0.0, 2.7835, 1.942306], [2.7835, 0.0, 5.826919], [0.0, 2.7835, 5.826919]]}, "structure_after_relaxing_A": {"symbols": ["O", "O", "O", "O", "O", "O", "O", "O", "O", "O", "O", "O", "Sb", "Sb", "Sb", "Sb", "Ag", "Ag", "Ag", "Ag"], "cell": [[5.567, 0.0, 0.0], [0.0, 5.567, 0.0], [0.0, 0.034576, 7.761281]], "positions": [[1.210858, 1.605959, 7.436183], [3.994358, 1.212118, 0.325098], [1.572642, 4.389459, 7.436183], [4.356142, 3.995618, 0.325098], [0.463033, 0.008644, 1.94032], [2.320467, 2.792144, 1.94032], [1.572642, 1.229406, 4.205738], [4.356142, 1.588671, 3.555542], [1.210858, 4.012906, 4.205738], [3.994358, 4.372171, 3.555542], [5.103967, 0.025932, 5.82096], [3.246533, 2.809432, 5.82096], [0.0, -0.0, -0.0], [2.7835, 2.7835, 0.0], [0.0, 0.017288, 3.88064], [2.7835, 2.800788, 3.88064], [2.790056, 0.008644, 1.94032], [-0.006556, 2.792144, 1.94032], [2.776944, 0.025932, 5.82096], [0.006556, 2.809432, 5.82096]]}}], "superlattice": {"thicknesses_A": {"AgSbO₃": 21.3, "BiScO₃": 26.7}, "atoms_held": [1, 3, 6, 8, 11, 14, 17, 20, 23, 26, 29, 31, 34, 36, 39, 42, 45, 48, 51, 53, 56, 59, 63, 66, 70, 73, 76, 79, 82, 85, 89, 92, 95, 98, 102, 105, 108, 111, 115, 118], "structure_before_relaxing_A": {"symbols": ["O", "O", "O", "O", "O", "O", "O", "O", "O", "O", "O", "O", "O", "O", "O", "O", "O", "O", "O", "O", "O", "O", "O", "O", "O", "O", "O", "O", "O", "O", "O", "O", "O", "Sb", "Sb", "Sb", "Sb", "Sb", "Sb", "Sb", "Sb", "Sb", "Sb", "Sb", "Ag", "Ag", "Ag", "Ag", "Ag", "Ag", "Ag", "Ag", "Ag", "Ag", "Ag", "O", "O", "O", "O", "O", "O", "O", "O", "O", "O", "O", "O", "O", "O", "O", "O", "O", "O", "O", "O", "O", "O", "O", "O", "O", "O", "O", "O", "O", "O", "O", "O", "O", "O", "O", "O", "O", "O", "O", "Sc", "Sc", "Sc", "Sc", "Sc", "Sc", "Sc", "Sc", "Sc", "Sc", "Sc", "Sc", "Sc", "Bi", "Bi", "Bi", "Bi", "Bi", "Bi", "Bi", "Bi", "Bi", "Bi", "Bi", "Bi", "Bi"], "cell": [[5.567, 0.0, 0.0], [0.0, 5.567, 0.0], [0.0, 0.095084, 48.056498]], "positions": [[1.210858, 1.666467, 47.7314], [1.210858, 1.605959, 7.436183], [1.210858, 1.640535, 15.197464], [3.994358, 1.246694, 8.086379], [3.994358, 1.28127, 15.84766], [1.572642, 4.449967, 47.7314], [1.572642, 4.389459, 7.436183], [1.572642, 4.424035, 15.197464], [4.356142, 4.030194, 8.086379], [4.356142, 4.06477, 15.84766], [0.463033, 0.008644, 1.94032], [0.463033, 0.04322, 9.701601], [0.463033, 0.077796, 17.462882], [2.320467, 2.792144, 1.94032], [2.320467, 2.82672, 9.701601], [2.320467, 2.861296, 17.462882], [1.572642, 1.229406, 4.205738], [1.572642, 1.263982, 11.967019], [1.572642, 1.298558, 19.7283], [4.356142, 1.588671, 3.555542], [4.356142, 1.623247, 11.316823], [4.356142, 1.657823, 19.078104], [1.210858, 4.012906, 4.205738], [1.210858, 4.047482, 11.967019], [1.210858, 4.082058, 19.7283], [3.994358, 4.372171, 3.555542], [3.994358, 4.406747, 11.316823], [3.994358, 4.441323, 19.078104], [5.103967, 0.025932, 5.82096], [5.103967, 0.060508, 13.582241], [3.246533, 2.809432, 5.82096], [3.246533, 2.844008, 13.582241], [3.246533, 2.878584, 21.343522], [0.0, -0.0, 0.0], [0.0, 0.034576, 7.761281], [0.0, 0.069152, 15.522562], [2.7835, 2.818076, 7.761281], [2.7835, 2.852652, 15.522562], [0.0, 0.017288, 3.88064], [0.0, 0.051864, 11.641921], [0.0, 0.08644, 19.403202], [2.7835, 2.800788, 3.88064], [2.7835, 2.835364, 11.641921], [2.7835, 2.86994, 19.403202], [2.790056, 0.008644, 1.94032], [2.790056, 0.04322, 9.701601], [2.790056, 0.077796, 17.462882], [5.560444, 2.792144, 1.94032], [5.560444, 2.82672, 9.701601], [5.560444, 2.861296, 17.462882], [2.776944, 0.025932, 5.82096], [2.776944, 0.060508, 13.582241], [0.006556, 2.809432, 5.82096], [0.006556, 2.844008, 13.582241], [0.006556, 2.878584, 21.343522], [1.044136, 1.816195, 22.939495], [1.044136, 1.816195, 31.158872], [1.044136, 1.816195, 39.378249], [3.827636, 1.157473, 23.857239], [3.827636, 1.157473, 32.076616], [3.827636, 1.157473, 40.295993], [3.827636, 1.062389, 0.458872], [1.739364, 4.599695, 22.939495], [1.739364, 4.599695, 31.158872], [1.739364, 4.599695, 39.378249], [4.522864, 3.940973, 23.857239], [4.522864, 3.940973, 32.076616], [4.522864, 3.940973, 40.295993], [4.522864, 3.845889, 0.458872], [0.616609, 0.249609, 25.453211], [0.616609, 0.249609, 33.672588], [0.616609, 0.249609, 41.891965], [2.166891, 3.033109, 25.453211], [2.166891, 3.033109, 33.672588], [2.166891, 3.033109, 41.891965], [1.044136, 1.816195, 27.966928], [1.044136, 1.816195, 36.186305], [1.044136, 1.816195, 44.405682], [3.827636, 1.157473, 27.049183], [3.827636, 1.157473, 35.26856], [3.827636, 1.157473, 43.487937], [1.739364, 4.599695, 27.966928], [1.739364, 4.599695, 36.186305], [1.739364, 4.599695, 44.405682], [4.522864, 3.940973, 27.049183], [4.522864, 3.940973, 35.26856], [4.522864, 3.940973, 43.487937], [4.950391, 5.507559, 21.343523], [4.950391, 5.507559, 29.5629], [4.950391, 5.507559, 37.782277], [4.950391, 5.507559, 46.001654], [3.400109, 2.724059, 29.5629], [3.400109, 2.724059, 37.782277], [3.400109, 2.724059, 46.001654], [0.0, 0.095084, 23.398367], [0.0, 0.095084, 31.617744], [0.0, 0.095084, 39.837121], [2.7835, 2.878584, 23.398367], [2.7835, 2.878584, 31.617744], [2.7835, 2.878584, 39.837121], [2.7835, 2.7835, -0.0], [0.0, 0.095084, 27.508056], [0.0, 0.095084, 35.727433], [0.0, 0.095084, 43.94681], [2.7835, 2.878584, 27.508056], [2.7835, 2.878584, 35.727433], [2.7835, 2.878584, 43.94681], [2.839298, 5.457929, 25.453211], [2.839298, 5.457929, 33.672588], [2.839298, 5.457929, 41.891965], [5.511202, 2.674429, 25.453211], [5.511202, 2.674429, 33.672588], [5.511202, 2.674429, 41.891965], [2.727702, 0.299239, 21.343523], [2.727702, 0.299239, 29.5629], [2.727702, 0.299239, 37.782277], [2.727702, 0.299239, 46.001654], [0.055798, 3.082739, 29.5629], [0.055798, 3.082739, 37.782277], [0.055798, 3.082739, 46.001654]]}, "structure_after_relaxing_A": {"symbols": ["O", "O", "O", "O", "O", "O", "O", "O", "O", "O", "O", "O", "O", "O", "O", "O", "O", "O", "O", "O", "O", "O", "O", "O", "O", "O", "O", "O", "O", "O", "O", "O", "O", "Sb", "Sb", "Sb", "Sb", "Sb", "Sb", "Sb", "Sb", "Sb", "Sb", "Sb", "Ag", "Ag", "Ag", "Ag", "Ag", "Ag", "Ag", "Ag", "Ag", "Ag", "Ag", "O", "O", "O", "O", "O", "O", "O", "O", "O", "O", "O", "O", "O", "O", "O", "O", "O", "O", "O", "O", "O", "O", "O", "O", "O", "O", "O", "O", "O", "O", "O", "O", "O", "O", "O", "O", "O", "O", "O", "Sc", "Sc", "Sc", "Sc", "Sc", "Sc", "Sc", "Sc", "Sc", "Sc", "Sc", "Sc", "Sc", "Bi", "Bi", "Bi", "Bi", "Bi", "Bi", "Bi", "Bi", "Bi", "Bi", "Bi", "Bi", "Bi"], "cell": [[5.567, 0.0, 0.0], [0.0, 5.567, 0.0], [0.0, 0.095084, 48.056498]], "positions": [[1.124409, 1.610322, 47.514105], [1.210858, 1.605959, 7.436183], [1.237598, 1.612365, 15.172108], [3.994358, 1.246694, 8.086379], [4.031795, 1.327633, 15.862645], [1.574775, 4.506083, 47.539175], [1.572642, 4.389459, 7.436183], [1.543433, 4.398613, 15.188081], [4.356142, 4.030194, 8.086379], [4.313429, 4.108114, 15.864216], [0.469495, 0.038381, 1.911452], [0.463033, 0.04322, 9.701601], [0.477035, 0.153416, 17.460888], [2.35626, 2.800241, 2.00877], [2.320467, 2.82672, 9.701601], [2.282583, 2.878699, 17.454698], [1.574344, 1.228693, 4.223605], [1.572642, 1.263982, 11.967019], [1.265522, 1.572054, 19.802353], [4.375548, 1.600825, 3.552457], [4.356142, 1.623247, 11.316823], [3.98973, 1.285837, 19.088686], [1.209807, 4.035335, 4.226417], [1.210858, 4.047482, 11.967019], [1.557898, 4.406183, 19.743666], [4.009975, 4.387749, 3.542687], [3.994358, 4.406747, 11.316823], [4.321184, 4.094754, 18.966134], [5.098791, 0.03408, 5.827509], [5.103967, 0.060508, 13.582241], [3.253135, 2.817214, 5.822327], [3.246533, 2.844008, 13.582241], [3.232094, 2.793438, 21.282243], [-0.013758, -0.030342, -0.013198], [0.0, 0.034576, 7.761281], [-0.001779, 0.066162, 15.518116], [2.7835, 2.818076, 7.761281], [2.778847, 2.849862, 15.514405], [0.007813, 0.027929, 3.885703], [0.0, 0.051864, 11.641921], [-0.028401, 0.05354, 19.388201], [2.780521, 2.810429, 3.892602], [2.7835, 2.835364, 11.641921], [2.794933, 2.881149, 19.37081], [2.80657, 0.007394, 1.927179], [2.790056, 0.04322, 9.701601], [2.794492, 0.004684, 17.434114], [5.591296, 2.775211, 1.927816], [5.560444, 2.82672, 9.701601], [5.541247, 2.759443, 17.445037], [2.781128, 0.025988, 5.825047], [2.776944, 0.060508, 13.582241], [0.010083, 2.810835, 5.82131], [0.006556, 2.844008, 13.582241], [0.005413, 2.984864, 21.505807], [1.224546, 1.669639, 22.910953], [1.044136, 1.816195, 31.158872], [1.044018, 1.815109, 39.380267], [3.823252, 1.11145, 23.630467], [3.827636, 1.157473, 32.076616], [3.834121, 1.157964, 40.307582], [3.895689, 0.981525, 0.118962], [1.829999, 4.65457, 23.198182], [1.739364, 4.599695, 31.158872], [1.739152, 4.596028, 39.373813], [4.48274, 3.964222, 23.988625], [4.522864, 3.940973, 32.076616], [4.52582, 3.939952, 40.304315], [4.588322, 3.831041, 0.115277], [0.584733, 0.221573, 25.460299], [0.616609, 0.249609, 33.672588], [0.62181, 0.247652, 41.876622], [2.188762, 3.063897, 25.468858], [2.166891, 3.033109, 33.672588], [2.172249, 3.017456, 41.875272], [1.062394, 1.816017, 27.95938], [1.044136, 1.816195, 36.186305], [1.100424, 1.764213, 44.40386], [3.872671, 1.183073, 27.040574], [3.827636, 1.157473, 35.26856], [3.841781, 1.132722, 43.514834], [1.761177, 4.602151, 27.960816], [1.739364, 4.599695, 36.186305], [1.748622, 4.590633, 44.331038], [4.565127, 3.914723, 27.092879], [4.522864, 3.940973, 35.26856], [4.565262, 3.900631, 43.547443], [5.149782, 5.462702, 21.30004], [4.95395, 5.499914, 29.566424], [4.950391, 5.507559, 37.782277], [5.067088, 5.49996, 46.015964], [3.405619, 2.731978, 29.574506], [3.400109, 2.724059, 37.782277], [3.326184, 2.689901, 45.971271], [0.015812, 0.043301, 23.390184], [0.0, 0.095084, 31.617744], [-0.000491, 0.092823, 39.826595], [2.788026, 2.899418, 23.388353], [2.7835, 2.878584, 31.617744], [2.786397, 2.876774, 39.831789], [2.820708, 2.797227, 0.080443], [-0.002762, 0.10321, 27.505941], [0.0, 0.095084, 35.727433], [0.045704, 0.082287, 43.914489], [2.806387, 2.86335, 27.528032], [2.7835, 2.878584, 35.727433], [2.769288, 2.881312, 43.928242], [2.786404, 5.400586, 25.382015], [2.839298, 5.457929, 33.672588], [2.841119, 5.458164, 41.907542], [5.513357, 2.683774, 25.520832], [5.511202, 2.674429, 33.672588], [5.516107, 2.667525, 41.883821], [2.676948, 0.407166, 21.617577], [2.728521, 0.289534, 29.55844], [2.727702, 0.299239, 37.782277], [2.72828, 0.377945, 45.982559], [0.059585, 3.089382, 29.556342], [0.055798, 3.082739, 37.782277], [-0.014162, 3.082136, 45.977681]]}}, "run_times": ["r²SCAN relaxation of a strained layer in the DFT code, 4 runs (20 atoms): 34 to 70 s each on 16 vCPUs (AMD EPYC).", "r²SCAN bands and permittivity of a strained layer in the DFT code, 2 runs (20 atoms): 86 to 120 s each on 16 vCPUs (AMD EPYC, Intel Xeon).", "r²SCAN, HSE06, dielectric-dependent hybrid and spin–orbit levels of a strained layer in the DFT code, 2 runs (20 atoms): 123 to 168 s each on 16 vCPUs (AMD EPYC, Intel Xeon).", "r²SCAN relaxation of the superlattice (120 atoms): 298 s on 16 vCPUs (AMD EPYC)."]}